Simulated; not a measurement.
{"formula": "Ga2Te2Se", "space_group": "Cc", "property": "band gap under pressure", "method": {"name": "r²SCAN+rVV10, from cells of slightly less and more volume with the shape and atoms relaxed, at 0 K", "program": "dft", "known_error": "In our tests of r²SCAN on nine mostly stiff crystals without moments, the gap's dE/d ln V was on average 1.0 eV from the measured one and its dE/dP 7 meV per GPa, though a soft crystal's error per GPa can be many times that."}, "notes": ["The slopes leave out spin–orbit coupling, which can change them.", "The remaining notes are on the crystal's structure and ground state.", "Without spin–orbit coupling, a narrow gap in r²SCAN+rVV10 of a compound of Sb, Te, Hg or Tl can be too wide as well as too narrow."], "structure": {"cell": {"a": 12.319, "b": 7.003, "c": 7.669, "beta": 119.77}, "sites": [["Ga", "4a", 0, 0.078, 0], ["Ga", "4a", 0.1539, 0.4163, 0.4777], ["Te", "4a", 0.2122, 0.0864, 0.6356], ["Te", "4a", 0.3609, 0.3778, 0.1048], ["Se", "4a", 0.0268, 0.4186, 0.1053]], "relaxed_in": "r²SCAN+rVV10", "starting_structure": "a calculated one from the Open Quantum Materials Database"}, "values": {"gap_slope_with_pressure_meV_per_GPa": 52.5, "gap_slope_with_log_volume_eV": -1.74, "least_direct_gap_slope_with_log_volume_eV": -1.74, "hydrostatic_bulk_modulus_GPa": 33.2}, "measured": ["Measured on Ga2SeTe2 (defect zincblende, periodic 2D vacancy structures, F-43m): bulk modulus 45 GPa (powder, 300 K, high-pressure X-ray diffraction in diamond anvil cell).", "Measured on Ga2SeTe2 (defect zincblende, semi-periodic 2D vacancy structures, F-43m): bulk modulus 40.5 GPa (powder, 300 K, high-pressure X-ray diffraction in diamond anvil cell)."], "ground_state": {"method": "r²SCAN+rVV10", "program": "dft", "energy_above_hull_meV_per_atom": 35, "band_gap_eV": 0.74, "band_gap_with_spin_orbit_eV": 0.66, "magnetic_order": "none"}, "notes_on_the_results": {"notes": ["With 2% less and more volume (steps of 0.02 in ln V), and the shape and atoms relaxed, the pressure changes by +0.70 and −0.62 GPa, which is a bulk modulus of 33.2 GPa. Each 1% of volume changes a by 0.49%, b by 0.26% and c by 0.28%, and the angles too.", "The r²SCAN+rVV10 gap changes by +36 meV when squeezed and by −34 meV when stretched, so dE/d ln V is −1.74 eV and dE/dP is 52.5 meV per GPa.", "The gap stays direct, so the least direct gap has nearly the same slope.", "The remaining notes are on the crystal's structure and ground state.", "Another structure of this formula, one from OQMD in space group Cc too but with its atoms arranged differently, lies 20 meV per atom below the crystal."]}, "run_times": {"this_property": ["r²SCAN+rVV10 relaxation in a fixed cell, 9 runs (10 atoms, 135 k-points): from 13 s (1 step) to 31 s (4 steps) on 16 vCPUs, summing to 3.5 min.", "r²SCAN+rVV10 single point with band energies, 3 runs (10 atoms, 100 k-points, bands at 50 k-points): 9 to 14 s each on 16 vCPUs (AMD EPYC), summing to 36 s.", "Together these used 65 vCPU-minutes."]}}